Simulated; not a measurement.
{"molecule": "In(NH2)3", "what": "The cross section and rate for the ionisation of triamidoindium by electrons, with its polarisability, in the gas", "formula": "H6InN3", "ligands": {"NH2": "amido"}, "about": "Each species is calculated as one molecule in vacuum, in its lowest form found. Molecules are chosen to fill series, and some have never been made.", "series": ["The ions of M(NH2)3, in the gas", "The ions of In(NH2)2X, in the gas", "The ions of InX3, in the gas", "The ions of InH₃₋ₙ(NH2)ₙ, in the gas", "The ions of InMe₃₋ₙ(NH2)ₙ, in the gas", "The ions of InF₃₋ₙ(NH2)ₙ, in the gas", "The ions of InCl₃₋ₙ(NH2)ₙ, in the gas", "The ions of In(NH2)ₙ, in the gas"], "method": {"structure": "The lowest form found of the neutral, a singlet, from starts that the learned potential OrbMol-v2 proposed. It was relaxed in ωB97X-D3(BJ), in PySCF.", "cross_section": "The binary-encounter-Bethe (BEB) model of Kim and Rudd (Phys. Rev. A 50, 3954), a formula with no fitted constant, on the binding and kinetic energies of Hartree–Fock orbitals from PySCF 2.15.1. Those are in def2-TZVP. The level with the largest share (98%) of the orbital that ωB97X-D3(BJ)'s ion lacks is moved to ωB97M-V's vertical ionisation energy, as is any that lies above that, and the others keep Hartree–Fock's energies, which are often too deep. The rates depend strongly on those levels, so they're rougher than the peak. It's the total over all the ions that a collision gives, but leaves out excitation followed by autoionisation. Orbitals of like energies are listed together. Atoms beyond Ne have that basis uncontracted, and SBKJC core potentials, after Huo and Kim (Chem. Phys. Lett. 319, 576). Ionisation from those cores is left out.", "on_G₀W₀'s_levels": "The same sum, on ωB97X-D3(BJ)'s orbitals in that basis, with their binding energies from PySCF's G₀W₀ (density-fitted, by analytic continuation), and with no level moved. Each estimates a band of the photoelectron spectrum, without spin–orbit coupling, though beyond about 20 eV a real band often breaks up into satellites. Levels that DFT puts deeper than 40 eV only keep DFT's energies, and are marked so. A level's make-up is Löwdin's, in the free atoms' orbitals.", "dipole_and_polarisability": "ωB97M-V without its VV10 term, in PySCF, with all electrons in x2c-TZVPPall and diffuse functions. The polarisability is the electronic part alone, from the dipole in small static fields."}, "checks_against_measurements": ["On 13 measured peak cross sections of main-group molecules (etchants, CO2 and halides of Si, Ga, Ge and Sn), BEB on Hartree–Fock's levels is off by a mean of 1.54 Å² (20.6%), and it misses the limits that were set beforehand (20% in values, 50% in their differences, and 85% of those with the right sign). Its mean signed error is -9.8%, and its largest is 3.71 Å². Its differences between related molecules are 38% off, and 10 of the 11 that are clearly not zero have the right sign. On those 13, BEB on G₀W₀'s levels is off by 22.7%, and misses the limits too. On 7 more (alcohols, oxides of nitrogen and C2H2), which are too few to judge, the two are off by 12.5% and 20.6%, or 16.1% and 19.5% with a rough value for SiMe4.", "The rates, and the cross sections away from the peak, aren't checked.", "On 240 measured photoelectron bands up to 20 eV, of 50 small closed-shell molecules with no metal (matched in order), G₀W₀ is off by a mean of 0.24 eV (1.6%) and at most 1.0 eV, which passes the limit of 3% that was set beforehand. On 58 measured first bands of closed shells, many with heavy atoms, G₀W₀ is off by a mean of 0.15 eV (1.3%) and at most 0.5 eV, which passes the limit of 3% that was set beforehand. Radicals' aren't checked.", "On 16 measured polarisabilities (of hydrides, halides, three metallocenes and OsO4), ωB97M-V is off by a mean of 0.31 Å³ (3.6%), which passes the limit of 6% that was set beforehand, as do its trends. It had no case like this one, so this counts as unchecked."], "vertical_ionisation_energy_eV": {"ωB97M-V": 9.12, "PBE0-D3(BJ)": 8.65, "r²SCAN-D4": 8.34, "B2GP-PLYP-D3(BJ)": 8.98, "CCSD(T)": 9.12}, "Hartree–Fock_orbitals_[binding_eV,kinetic_eV,electrons]": [[10.1, 42.0, 4, "moved to the ionisation energy"], [11.1, 36.3, 2], [13.0, 45.4, 4], [15.7, 34.2, 2], [16.9, 35.3, 6], [27.0, 109.7, 6], [27.5, 122.2, 4], [30.0, 59.1, 6], [96.9, 89.6, 6], [144.1, 59.7, 2], [422.3, 601.9, 6]], "BEB_cross_section_Å²": {"10 eV": 0.242, "12 eV": 0.896, "15 eV": 2.17, "20 eV": 4.52, "30 eV": 7.86, "50 eV": 11.1, "70 eV": 11.9, "100 eV": 11.8, "200 eV": 9.74, "500 eV": 5.96, "1000 eV": 3.68}, "its_peak": {"eV": 80, "Å²": 12.0}, "BEB_rate_coefficient_for_Maxwellian_electrons_m³_per_s": {"kT = 2 eV": {"value": 4.3e-16, "with_the_methods'_highest_and_lowest_ionisation_energies": [4.3e-16, 6.8e-16]}, "kT = 3 eV": {"value": 3e-15, "with_the_methods'_highest_and_lowest_ionisation_energies": [3e-15, 4.1e-15]}, "kT = 5 eV": {"value": 1.7e-14, "with_the_methods'_highest_and_lowest_ionisation_energies": [1.7e-14, 2.1e-14]}, "kT = 10 eV": {"value": 8.3e-14, "with_the_methods'_highest_and_lowest_ionisation_energies": [8.3e-14, 9.3e-14]}}, "on_G₀W₀'s_levels": {"G₀W₀_levels_[binding_eV,kinetic_eV,electrons,make-up]": [[9.1, 43.5, 4, "97% N 2p"], [10.2, 36.4, 2, "81% N 2p"], [12.0, 47.6, 4, "74% N 2p"], [14.7, 34.2, 2, "62% N 2p, 29% In 5s"], [15.9, 36.3, 6, "64% N 2p, 32% H 1s"], [23.7, 109.4, 6, "82% In 4d"], [24.2, 120.5, 4, "99% In 4d"], [26.1, 58.3, 6, "54% N 2s, 24% H 1s"], [84.6, 89.8, 6, "100% In 4p", "DFT's"], [127.7, 60.4, 2, "99% In 4s", "DFT's"], [391.1, 601.5, 6, "100% N 1s", "DFT's"]], "BEB_cross_section_Å²": {"10 eV": 0.228, "12 eV": 1.0, "15 eV": 2.49, "20 eV": 5.14, "30 eV": 8.88, "50 eV": 12.3, "70 eV": 13.1, "100 eV": 13.0, "200 eV": 10.7, "500 eV": 6.5, "1000 eV": 4.01}, "its_peak": {"eV": 78, "Å²": 13.2}, "BEB_rate_coefficient_for_Maxwellian_electrons_m³_per_s": {"kT = 2 eV": 4.9e-16, "kT = 3 eV": 3.4e-15, "kT = 5 eV": 2e-14, "kT = 10 eV": 9.4e-14}, "agreement": "Its first level, at 9.14 eV, is within 1% of ωB97M-V's vertical ionisation energy without its spin–orbit shift. Its peak is 10% above that on Hartree–Fock's levels, and its rate at kT = 3 eV is 14% above theirs."}, "in_ωB97M-V": {"dipole_moment_D": 2.41, "mean_polarisability_Å³": 9.55}, "atoms_in_ωB97X-D3(BJ)_Å": "In 0.000 0.000 0.000; N 1.985 -0.008 -0.361; H 2.604 -0.381 0.344; H 2.404 0.812 -0.773; N -1.214 1.138 -1.142; H -0.836 1.971 -1.567; H -2.150 1.324 -0.815; N -0.798 -1.379 1.238; H -1.729 -1.229 1.595; H -0.219 -1.770 1.966", "run_times": ["ωB97X-D3(BJ) relaxations of a neutral species, with its vibrations, and its single points in four functionals and with spin–orbit coupling, and its ions at that structure, its Hartree–Fock orbitals and its dipole in small fields, in PySCF (10 atoms): 463 s on 4 vCPUs (AMD EPYC).", "ωB97X-D3(BJ) single points of a neutral and its cation, with the neutral's Hartree–Fock orbitals and G0W0 levels, in PySCF (10 atoms): 42 s on 4 vCPUs (AMD EPYC)."]}